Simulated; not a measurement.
{"formula": "In4Ga3Sn", "space_group": "Pc", "property": "relaxed structure and formation energy", "method": {"name": "r²SCAN", "program": "dft", "known_error": "On alloys and other crystals with few anions or none in our tests, it missed measured formation enthalpies by 0.05 eV per atom and volumes by 1.5% on average. Its competing phases and elements may have used any of our builds. Put on one zero, their energies agreed within 0.13 meV per atom in nine of ten, but about one magnetic run in fifty ended in another state."}, "notes": ["The hull is built from a list of measured and predicted phases of these elements, in the same method. Most of those were relaxed by a learned potential and then loosely by DFT, which in a few left the potential's cell as it was.", "The states at the Fermi level are averaged over about 0.1 eV.", "A label such as In1 counts that element's sites, in the structure's order.", "The formation energy is relative to tetragonal In, α-Ga and grey Sn.", "Our list of phases has no other structure of this formula, so none was compared.", "r²SCAN puts grey tin, the reference for Sn, about 0.1 eV per atom too far below white tin, the metal (against the real difference in Mehl et al., arXiv:2010.07168). So a metal's formation energy can be about 0.1 eV too high for each Sn atom, as our fit to measured intermetallics also finds, with a wide scatter. That changes its energy above the hull only where elemental Sn is a competing phase."], "caution": "Some of these results are doubtful; see the notes after them.", "structure": {"cell": {"a": 6.521, "b": 6.444, "c": 10.913, "beta": 123.54}, "sites": [["In", "2a", 0, -0.0034, 0], ["In", "2a", -0.018, 0.3459, 0.2055], ["In", "2a", 0.2973, 0.2226, 0.839], ["In", "2a", 0.3057, 0.6031, 0.05], ["Ga", "2a", 0.4953, 0.1889, 0.3954], ["Ga", "2a", 0.508, 0.1893, 0.1593], ["Ga", "2a", 0.786, 0.1258, 0.6832], ["Sn", "2a", 0.7468, 0.45, 0.8724]], "relaxed_in": "r²SCAN", "before_relaxation": {"source": "a calculated one from the Alexandria database", "space_group": "Pc", "cell": {"a": 6.323, "b": 6.894, "c": 10.382, "beta": 119.27}, "sites": [["In", "2a", 0, 0.0156, 0], ["In", "2a", 0.02, 0.2729, 0.2667], ["In", "2a", 0.39, 0.2252, 0.8288], ["In", "2a", 0.4431, 0.478, 0.1052], ["Ga", "2a", 0.5266, 0.1979, 0.4001], ["Ga", "2a", 0.5326, 0.0436, 0.1402], ["Ga", "2a", 0.8718, 0.2443, 0.7139], ["Sn", "2a", 0.8777, 0.4841, 0.9689]]}}, "values": {"formation_energy_eV_per_atom": 0.063, "energy_above_hull_meV_per_atom": 73, "cohesive_energy_eV_per_atom": 2.61, "band_gap_eV": 0.0, "states_at_fermi_level_per_eV_per_atom": 0.42, "unenhanced_sommerfeld_coefficient_mJ_per_K2_per_mol_of_atoms": 0.98, "density_g_per_cm3": 6.84, "volume_Å3_per_atom": 23.89, "magnetic_order": "none", "formation_energy_with_spin_orbit_eV_per_atom": 0.063, "band_gap_with_spin_orbit_eV": 0.0, "states_at_fermi_level_with_spin_orbit_per_eV_per_atom": 0.42, "dimensions_of_bonding": 3, "is_polar": true, "nearest_neighbours_Å": {"Ga–Ga": 2.62, "In–Ga": 2.85, "Ga–Sn": 2.94}, "neighbours": {"In1": "5 Ga (4 at 3.03 to 3.11 and 1 at 3.52 Å), 4 In at 3.08 to 3.57 Å and 1 Sn at 3.26 Å", "In2": "3 Ga (1 at 2.98, 1 at 3.02 and 1 at 3.25 Å), 2 Sn at 3.14 and 3.24 Å and 3 In (1 at 3.15, 1 at 3.22 and 1 at 3.28 Å)", "In3": "3 Ga (1 at 2.85, 1 at 2.86 and 1 at 2.97 Å), 1 Sn at 3.11 Å and 5 In at 3.28 to 3.57 Å", "In4": "3 Ga (1 at 2.91, 1 at 2.92 and 1 at 3.15 Å), 4 In at 3.08 to 3.38 Å and 2 Sn at 3.10 and 3.19 Å", "Ga1": "2 Ga at 2.62 and 2.65 Å, 4 In at 2.86 to 3.07 Å and 1 Sn at 2.94 Å", "Ga2": "2 Ga at 2.62 and 2.64 Å (107° apart), 5 In (4 at 2.92 to 3.03 and 1 at 3.52 Å) and 1 Sn at 3.04 Å", "Ga3": "2 Ga at 2.64 and 2.65 Å, 5 In at 2.85 to 3.25 Å and 1 Sn at 3.05 Å", "Sn": "3 Ga (1 at 2.94, 1 at 3.04 and 1 at 3.05 Å) and 6 In at 3.10 to 3.26 Å"}, "lowest_mixture_of_other_formulas": [{"formula": "In", "space_group": "Cmce", "share_of_atoms": 0.5, "formation_energy_eV_per_atom": -0.019, "lies_below_the_elements_reference": true, "structure_is_by_analogy": true}, {"formula": "Ga", "share_of_atoms": 0.375}, {"formula": "Sn", "share_of_atoms": 0.125}], "energy_above_that_mixture_meV_per_atom": 73}, "notes_on_the_results": {"notes": ["DFT reaches this structure both by itself and after a learned potential has taken the relaxation's first steps. No distortion of lower symmetry was looked for, except any that an order of spins or orbitals brings, so the crystal may be unstable against one.", "The values with spin–orbit coupling rest on a further run, with no atom moved. All the others leave it out. The coupling's change in the states at the Fermi level is only rough, above all near a band's edge, since its tetrahedra aren't corrected for the bands' curvature.", "The crystal's relaxation moved far from the starting structure.", "No moments survive from a start with parallel spins."]}, "run_times": {"relaxation_and_ground_state": ["The learned potential PET-MAD, first guess at the structure, which DFT may not use (16 atoms): 16 s on 4 vCPUs (Intel Xeon).", "r²SCAN single point, 3 runs (16 atoms): from 20 s (24 k-points, spin-polarised) to 27 s (90 k-points, light settings) on 4 vCPUs (AMD EPYC), summing to 73 s.", "r²SCAN single point, 2 runs (16 atoms): 19 s (90 k-points, spin-polarised, light settings) and 24 s (240 k-points) on 16 vCPUs (AMD EPYC).", "r²SCAN relaxation, 5 runs (16 atoms): from 19 s (40 k-points, 6 steps) to 78 s (96 k-points, 15 steps) on 16 vCPUs (AMD EPYC), summing to 3.5 min.", "r²SCAN single point with band energies (16 atoms, 108 k-points, bands at 200 k-points): 49 s on 16 vCPUs (AMD EPYC).", "r²SCAN single point with density of states (16 atoms, 75 k-points, 600-point k-mesh for the density of states): 26 s on 16 vCPUs (AMD EPYC).", "r²SCAN+SOC single point with density of states (16 atoms, 75 k-points, 600-point k-mesh for the density of states): 2.6 min on 16 vCPUs (AMD EPYC).", "Together these used 2.2 vCPU-hours."]}}